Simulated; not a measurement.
{"formula": "CsK2Ag2Cl7", "space_group": "I4/mmm", "property": "optical response and colour of a metal", "method": {"name": "r²SCAN+rVV10", "program": "dft", "known_error": "In our tests on 21 metals, its reflectance near 633 nm missed the measured one by 4 percentage points in the median, but by 19 to 28 in copper, TiN and AuAl₂, and in an earlier test by 38 in VN."}, "notes": ["The spectrum is that of independent particles, without local fields or spin–orbit coupling. The free electrons' damping isn't calculated, but taken as 0.1 eV. The transitions between bands are smeared by 0.1 eV, and their lifetimes, which would smooth peaks and dips, are left out.", "A reflectance is a flat surface's at normal incidence, and the colour is that of its mirror reflection in daylight. They and ε are means over polarisations. The film is free-standing and has that mean ε, and the sunlight is AM1.5G. The sphere is far smaller than the wavelength, and a value for a range is a mean over photon energy. The dip is the lowest clear local minimum from 390 to 750 nm, and its place is only rough.", "The lowest plasmon is taken as the first energy at which ε₁ rises through zero with an ε₂ under 2, or under 5 if that zero is sharp. The strongest peak of energy loss can lie far higher."], "caution": "Some of these results are doubtful; see the notes after them.", "values": {"unscreened_plasma_energy_of_free_electrons_eV": 2.47, "least_unscreened_plasma_energy_over_polarisations_eV": 0.26, "polarisation_of_plasmon_and_onset": "across c", "lowest_plasmon_eV": 1.89, "interband_onset_eV": null, "width_of_clear_window_above_plasmon_eV": 3.86, "reflectance_percent": {"450 nm": 2, "550 nm": 4, "633 nm": 21, "650 nm": 29}, "permittivity_at_633_nm": {"ε1": 0.06, "ε2": 0.67}, "dip_in_reflectance": {"wavelength_nm": 410, "reflectance_percent": 1}, "interband_ε2": {"0.5 eV": 7.7, "0.75 eV": 14, "1 eV": 7.1, "1.25 eV": 3.0, "1.5 eV": 1.2, "2 eV": 0.63, "3 eV": 0.13, "5 eV": 0.03}, "colour_CIELAB": {"L*": 30, "a*": 27, "b*": 29, "C*": 39}, "sunlight_absorbed_by_an_opaque_piece_percent": 59, "daylight_through_a_10_nm_film_percent": 93, "width_of_hyperbolic_range_eV": 0.32, "absorption_of_a_small_sphere_in_water_um2_per_um3": {"400 to 700 nm": 8.4, "700 to 1350 nm": 40}, "mean_interband_ε2_from_800_to_2500_nm": 6.8}, "structure": {"cell": {"a": 5.063, "c": 25.512}, "sites": [["Cs", "2a", 0, 0, 0], ["K", "4e", 0, 0, 0.1807], ["Ag", "4e", 0, 0, 0.4001], ["Cl", "2b", 0, 0, 0.5], ["Cl", "4e", 0, 0, 0.3006], ["Cl", "8g", 0, 0.5, 0.099]], "relaxed_in": "r²SCAN+rVV10", "starting_structure": "a calculated one from the Alexandria database"}, "ground_state": {"method": "r²SCAN+rVV10", "program": "dft", "energy_above_hull_meV_per_atom": 11, "magnetic_order": "none"}, "notes_on_the_results": {"notes": ["The free electrons' plasma energy is 2.47 eV (3.0 across c and 0.3 along c). The plasmon is given for light polarised across c, where the crystal conducts best. With the transitions between bands, the lowest plasmon lies at 1.89 eV, where that polarisation's ε₁ rises through zero and ε₂, with the free electrons' part, is 0.76. By axis, the lowest plasmons are: 1.89 eV across c and 2.01 eV along c.", "Up to 8 eV, the mean ε₂ of the transitions between bands has local peaks of 14 at 0.8 eV and 0.15 at 4.1 eV. For light polarised across c, the ε₂ of the transitions between bands is already over 1 at 0.3 eV, the lowest energy that is looked at, so no onset is given. But it falls under 1 higher up. Counting only energies below 5 eV, it stays there longest from 1.16 eV, and that stretch ends at 5.74 eV. It stays under 1 from the plasmon up to 5.74 eV, which is a clear window of 3.86 eV.", "At 633 nm, by axis, ε is 0.25 + 0.80i across c and −0.33 + 0.40i along c. Depending on the polarisation, it reflects 11% across c and 42% along c, a contrast of 31 points.", "Between 0.5 and 5 eV, a small sphere of it in water absorbs with its most prominent peak at 1.32 eV, where its cross-section for each volume is 102 μm² per μm³ and ε is −3.4 + 0.97i for the polarisation that absorbs most. The sphere's plasmon needs ε₁ near −3.5 and a small ε₂.", "From 0.3 eV, the lowest energy that is looked at, to 0.62 eV the crystal is hyperbolic: ε₁ is negative for one polarisation and positive for another, and in both larger in size than ε₂. The loss matters least at 0.48 eV, where ε is −37 + 14i across c and 28 + 10i along c. Its upper end is set by the positive ε₁, and just beyond it ε is 24 + 25i along c.", "Along the direction that has next to no free electrons, ε₁ is negative near 1.8 eV, just above a strong transition between bands. Local fields would move that resonance up, and its lifetime, which the smearing here gives no far tail, would weaken it. So a contrast, a colour or a hyperbolic range that rests on it is unreliable.", "The remaining notes are on the crystal's structure and ground state.", "By the formula's charges, there are holes on its Ag or its anions, which r²SCAN+rVV10 may spread too far. So the real crystal may have moments or a gap, as most other salts with such holes do in our calculations."]}, "run_times": {"this_property": ["r²SCAN+rVV10 single point with independent-particle optics (12 atoms, 243 k-points, 148 bands, k·p interpolation between the k-points): 2.2 min on 4 vCPUs (Intel Xeon)."]}}